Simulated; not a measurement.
{"formula": "ScZr2Mn9", "space_group": "C2", "property": "magnetic ground state among collinear orders", "method": {"name": "r²SCAN", "program": "dft", "known_error": "On metals of V to Ni other than oxides and halides in our tests, it told rightly whether a magnet has a net moment or is an antiferromagnet in 82 of 96, made strong magnets' net moments 14% too large on average, and gave moments to 13 of 22 that have no magnetic order. Its competing phases and elements may have used any of our builds. Put on one zero, their energies agreed within 0.13 meV per atom in nine of ten, but about one magnetic run in fifty ended in another state."}, "notes": ["The moments are spins alone, and a site's is that within a sphere whose radius is about 0.4 of its atom's shortest bond.", "A label such as Mn1 counts that element's sites, in the structure's order.", "Plain r²SCAN's moments in the antiferromagnetic metals that we tested were about right where the measured ones are large, but 1 to 2 μB too high where those are about 2 μB or less. Plain r²SCAN also gives moments, small or large, to many metals that have no magnetic order.", "r²SCAN's large moments on Mn made several metals' volumes over 5% too large in our tests."], "caution": "Some of these results are doubtful; see the notes after them.", "values": {"magnetic_order": "antiferromagnetic", "kind_of_order_is_decided_in_this_method": true, "net_moment_μB_per_formula_unit": 0.0, "site_moments_μB": {"Sc": [0.05, -0.05], "Zr": [0.09, -0.09], "Mn1": [3.3, -3.3], "Mn4": [3.57, -3.57], "Mn5": [3.36, -3.36], "Mn3": [3.43, -3.43], "Mn2": [3.39, -3.39]}, "list_of_orders": [{"order": "the ground state's order (spins opposed in 2/3 of the Mn–Mn pairs at 2.58 Å and 2/3 at 3.01 Å)", "energy_meV_per_magnetic_atom": -182}, {"order": "spins opposed in 5/6 of the Mn–Mn pairs at 2.58 Å and 1/3 at 3.01 Å", "energy_meV_per_magnetic_atom": -178}, {"order": "spins opposed in half of the Mn–Mn pairs at 2.58 Å and none at 3.01 Å", "energy_meV_per_magnetic_atom": -177}, {"order": "spins opposed in 2/3 of the Mn–Mn pairs at 2.58 Å and none at 3.01 Å", "energy_meV_per_magnetic_atom": -164}, {"order": "parallel spins on Mn with Sc and Zr opposed", "energy_meV_per_magnetic_atom": 0}]}, "structure": {"cell": {"a": 9.057, "b": 5.209, "c": 8.896, "beta": 109.4}, "sites": [["Sc", "2a", 0, 0, 0], ["Zr", "4c", 0.1446, 0.9801, 0.4273], ["Mn", "2b", 0, 0.4934, 0.5], ["Mn", "4c", 0.0819, 0.4681, 0.2475], ["Mn", "4c", 0.1624, 0.2183, 0.7463], ["Mn", "4c", 0.1675, 0.5159, 0.9983], ["Mn", "4c", 0.1684, 0.7325, 0.7432]], "relaxed_in": "r²SCAN", "starting_structure": "a calculated one from the Alexandria database"}, "ground_state": {"method": "r²SCAN", "program": "dft", "energy_above_hull_meV_per_atom": 54}, "notes_on_the_results": {"notes": ["By their coarse meshes of k-points, the list's energies can be several meV off.", "The crystal's relaxation began in space group R-3m with 12 atoms in the primitive cell, and didn't keep that symmetry.", "Spins are opposed in all of the Mn3–Mn4 pairs at 2.51 Å and in all of the Mn1–Mn5 pairs at 2.52 Å.", "This is the lowest state found from 73 collinear starts. The list's distances and energies, per Mn, are from rougher runs with fewer k-points, on one structure from earlier in the search, far from the final one. With the two compared states relaxed and with the full k-points, this state lies 197 meV per Mn below the state whose large Mn spins are parallel. The list leaves out further states, from −145 up.", "By our own fit to the orders' energies, the couplings compete. So a non-collinear order, which this search leaves out, may be lower."]}}